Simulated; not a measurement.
{"material": "amorphous Zr₄₃Hf₃₆Mg₂₁ oxide", "family": "amorphous high-κ oxides", "design": {"base": "Zr", "second": "Hf", "second_percent": 36, "third": "Mg", "third_percent": 21, "fourth": null, "fourth_percent": 0, "nitrogen": 0}, "nominal_atomic_percent": {"Hf": 12.9, "Mg": 7.53, "O": 64.16, "Zr": 15.41}, "method": "One cell of this glass, which learned potentials quenched from the melt and DFT then relaxed. One cell's values scatter about the glass's. Springs kept the hot anions from pairing. So fast a quench leaves more disorder than a real glass has, and the composition may really crystallise or unmix. VASP then calculated the cells in r²SCAN+rVV10 at one k-point, without spin. A cell counts as relaxed if no force is over 0.15 eV/Å. A learned potential proposes how the ions follow a strain or a field, and directions in which it slides are pinned. That can leave one cell's modulus a fifth too high. The moduli are Voigt's averages, an upper bound. Neighbours are counted within 1.32 times the cation's usual distance to its three nearest anions, and their means are over the cations. The mean bond length averages each kind of bond's median. The formation energy is from the elements' crystals and molecules, whose runs had their own cutoff and k-meshes, with no correction. The electrons' responses are plain r²SCAN's. The spectrum is of independent electrons on a finer mesh, with the empty bands raised by HSE06's shift. Tauc's line is fitted where α is 30,000 to 200,000 per cm, and no gap is given where it ends well below the cells' lowest transitions. The index is at 633 nm, from ε∞ in a finite field, with that spectrum's dispersion.", "check_against_measurements": {"summary": "Against measurements on dense films and bulk glasses of oxides and oxynitrides, this method's mean error, and its root-mean-square error in a change, were: density 1% low and 5% (45 cases); Young's modulus 18% low and 21% (29 cases); index 1% high and 3% (34 cases); dielectric constant κ 3% low and 37% (76 cases); Tauc gap 13% low and 23% (31 cases, and 1 with no value). Over amorphous materials of all sorts, they were 1% high and 2% for 50 bond lengths, and 1% high and 13% for 53 coordination numbers. No formation energy or thermal conductivity was compared.", "properties": {"density": {"bar": "met", "least_change_taken_as_resolved": "12%"}, "Young's modulus": {"bar": "missed, with an error in a change of 21% (23% among films), against a bar of 11% and 64% for predicting no change", "least_change_taken_as_resolved": "26%"}, "refractive index": {"bar": "missed, with an error in a change of 4.1% among films, against a bar of 3.5% and 19% for predicting no change", "least_change_taken_as_resolved": "7%"}, "dielectric constant κ": {"bar": "missed, with an error in a change of 37% (45% among films), against a bar of 15% and 90% for predicting no change", "least_change_taken_as_resolved": "57%"}, "Tauc gap": {"bar": "missed, with an error in a change of 23%, against a bar of 9% and 39% for predicting no change", "least_change_taken_as_resolved": "26%"}, "mean bond length": {"bar": "missed, with an error in a change of 2.7% among films, against a bar of 2% and 22% for predicting no change", "least_change_taken_as_resolved": "4%"}, "mean coordination number": {"bar": "missed, with an error in a change of 13% (15% among films), against a bar of 10% and 69% for predicting no change", "least_change_taken_as_resolved": "17%"}}}, "known_limit": "In the comparison with measurements, five of nine films with much La or Zr had a calculated κ of 1.6 to 1.8 times the measured one, though two of LaLuO₃ had a third too little. So a rise in κ that comes from adding either may not be real.", "atoms_in_the_cell": {"Hf": 13, "Mg": 8, "O": 64, "Zr": 15}, "density_g_per_cm3": 6.747, "youngs_modulus_gpa": 121.759, "mean_coordination": 6.111, "mean_bond_length_angstrom": 2.106, "formation_energy_ev_per_atom": -3.56, "bulk_modulus_gpa": 115.917, "shear_modulus_gpa": 45.949, "failures": [], "structure_from_the_learned_potential": {"cubic_cell_side_angstrom": 10.672, "positions_angstrom": {"Hf": [[3.021, 8.144, 10.339], [9.076, 0.988, 7.119], [0.2, 0.881, 4.406], [6.062, 10.026, 7.817], [10.454, 3.784, 1.311], [10.496, 7.394, 0.282], [6.119, 1.231, 10.545], [3.75, 2.123, 1.871], [7.387, 4.38, 0.33], [2.324, 5.451, 1.057], [6.17, 4.227, 3.395], [10.299, 4.066, 8.722], [8.357, 6.593, 2.793]], "Mg": [[0.996, 7.774, 3.648], [5.663, 6.883, 0.359], [1.637, 5.696, 6.472], [6.194, 3.094, 7.766], [7.899, 6.466, 8.259], [4.935, 5.902, 8.555], [4.59, 5.021, 6.083], [9.897, 0.846, 10.01]], "O": [[2.897, 9.924, 0.509], [4.861, 0.074, 9.343], [9.087, 4.911, 7.334], [6.27, 5.928, 7.0], [6.646, 5.748, 9.738], [10.053, 9.515, 0.29], [6.936, 7.992, 3.546], [1.054, 7.667, 6.66], [9.97, 2.187, 5.71], [1.233, 8.231, 1.6], [1.192, 9.814, 3.767], [1.931, 1.878, 4.823], [7.732, 2.606, 6.668], [7.597, 0.219, 1.035], [9.893, 2.176, 8.557], [5.469, 3.366, 5.338], [7.419, 10.645, 6.416], [6.599, 2.839, 1.619], [3.716, 2.165, 10.513], [7.12, 8.473, 8.599], [4.477, 9.113, 3.071], [8.656, 4.579, 2.088], [6.64, 2.963, 9.676], [10.162, 10.319, 5.9], [5.281, 8.652, 6.42], [7.71, 5.46, 4.527], [5.192, 5.99, 4.446], [5.314, 1.319, 7.005], [8.573, 7.384, 0.912], [4.595, 7.619, 9.402], [6.379, 8.695, 0.686], [9.85, 7.321, 3.641], [7.675, 2.87, 4.058], [1.388, 4.483, 7.907], [9.254, 2.287, 0.641], [2.318, 5.913, 3.221], [3.474, 6.436, 7.005], [7.416, 0.317, 9.2], [10.446, 2.879, 3.237], [1.094, 0.891, 10.545], [7.28, 0.375, 3.644], [0.237, 4.866, 5.143], [2.377, 0.879, 2.526], [9.98, 0.431, 2.643], [2.883, 4.117, 5.557], [2.851, 8.1, 4.687], [4.298, 3.729, 2.885], [1.91, 3.595, 1.95], [3.069, 10.408, 6.129], [2.623, 1.863, 7.965], [5.11, 0.652, 1.622], [0.299, 5.754, 1.47], [2.439, 9.236, 8.627], [9.603, 7.551, 9.058], [1.086, 3.898, 10.326], [3.728, 4.968, 10.317], [6.338, 5.609, 1.829], [9.71, 10.175, 8.433], [3.801, 6.988, 1.297], [4.43, 3.953, 7.822], [8.467, 7.614, 6.445], [9.254, 4.786, 10.253], [4.56, 1.146, 4.389], [1.624, 6.717, 10.131]], "Zr": [[8.365, 1.72, 2.401], [0.989, 10.256, 1.533], [2.756, 0.455, 9.472], [1.609, 3.912, 4.023], [6.502, 1.496, 5.23], [6.306, 9.733, 2.403], [3.172, 10.282, 4.147], [2.853, 3.661, 9.094], [8.064, 9.125, 10.224], [3.073, 8.374, 6.813], [6.705, 7.27, 5.596], [9.009, 4.055, 5.487], [3.586, 2.157, 6.121], [4.001, 7.103, 3.341], [10.032, 8.579, 7.203]]}}, "structure_relaxed_by_dft": {"cubic_cell_side_angstrom": 10.65, "positions_angstrom": {"Hf": [[3.007, 8.122, 10.328], [9.048, 0.988, 7.12], [0.187, 0.866, 4.402], [6.047, 10.006, 7.796], [10.441, 3.776, 1.312], [10.472, 7.362, 0.292], [6.075, 1.235, 10.505], [3.736, 2.122, 1.873], [7.374, 4.366, 0.324], [2.336, 5.435, 1.073], [6.156, 4.219, 3.387], [10.287, 4.079, 8.708], [8.326, 6.574, 2.777]], "Mg": [[1.007, 7.737, 3.647], [5.663, 6.877, 0.343], [1.642, 5.684, 6.441], [6.198, 3.124, 7.744], [7.883, 6.452, 8.239], [4.921, 5.893, 8.528], [4.581, 5.008, 6.059], [9.884, 0.875, 9.999]], "O": [[2.893, 9.907, 0.509], [4.825, 0.066, 9.305], [9.066, 4.904, 7.323], [6.262, 5.896, 6.982], [6.632, 5.735, 9.705], [10.054, 9.474, 0.304], [6.897, 7.96, 3.522], [1.057, 7.643, 6.637], [9.942, 2.173, 5.692], [1.271, 8.186, 1.598], [1.175, 9.779, 3.764], [1.926, 1.848, 4.825], [7.718, 2.599, 6.654], [7.586, 0.226, 1.004], [9.882, 2.19, 8.535], [5.465, 3.364, 5.316], [7.405, 10.611, 6.385], [6.566, 2.836, 1.622], [3.731, 2.164, 10.493], [7.114, 8.455, 8.578], [4.461, 9.109, 3.068], [8.63, 4.555, 2.084], [6.616, 2.964, 9.649], [10.161, 10.297, 5.927], [5.274, 8.622, 6.406], [7.699, 5.449, 4.51], [5.189, 5.97, 4.433], [5.313, 1.322, 6.998], [8.538, 7.357, 0.899], [4.576, 7.617, 9.357], [6.362, 8.685, 0.665], [9.83, 7.322, 3.601], [7.663, 2.864, 4.047], [1.392, 4.495, 7.888], [9.203, 2.317, 0.616], [2.328, 5.896, 3.227], [3.476, 6.414, 6.991], [7.37, 0.344, 9.146], [10.426, 2.865, 3.227], [1.087, 0.91, 10.555], [7.266, 0.372, 3.621], [0.242, 4.843, 5.13], [2.376, 0.87, 2.533], [9.958, 0.436, 2.622], [2.874, 4.104, 5.553], [2.85, 8.086, 4.69], [4.27, 3.744, 2.875], [1.91, 3.571, 1.94], [3.085, 10.394, 6.149], [2.597, 1.863, 7.962], [5.097, 0.648, 1.607], [0.308, 5.729, 1.483], [2.382, 9.213, 8.623], [9.594, 7.532, 9.046], [1.089, 3.887, 10.303], [3.735, 4.965, 10.297], [6.331, 5.6, 1.814], [9.651, 10.155, 8.457], [3.813, 6.978, 1.295], [4.41, 3.927, 7.788], [8.458, 7.599, 6.433], [9.246, 4.807, 10.24], [4.555, 1.147, 4.375], [1.619, 6.691, 10.114]], "Zr": [[8.341, 1.723, 2.386], [0.993, 10.214, 1.542], [2.734, 0.449, 9.457], [1.615, 3.884, 4.018], [6.485, 1.488, 5.21], [6.289, 9.714, 2.38], [3.157, 10.265, 4.16], [2.84, 3.658, 9.08], [8.066, 9.115, 10.192], [3.065, 8.353, 6.821], [6.698, 7.256, 5.583], [8.985, 4.043, 5.476], [3.582, 2.153, 6.139], [4.009, 7.098, 3.337], [10.019, 8.561, 7.204]]}}, "run_times": ["melt and quench on the learned potential PET-MAD-S 1.6 (with VASP's single points, to correct its pressure), 6 runs (98 to 103 atoms): 4,504 to 8,647 s each on 4 vCPUs (AMD EPYC, Intel Xeon).", "r²SCAN+rVV10 relaxation in VASP, 6 runs (98 to 103 atoms): 249 to 519 s each on 16 vCPUs (AMD EPYC, Intel Xeon).", "r²SCAN response to a field in VASP, 4 runs (98 to 103 atoms): 863 to 1,608 s each on 16 vCPUs (AMD EPYC, Intel Xeon).", "r²SCAN+rVV10 force constants in VASP, 4 runs (98 to 103 atoms): 374 to 962 s each on 16 vCPUs (AMD EPYC, Intel Xeon).", "r²SCAN+rVV10 elastic constants in VASP, 4 runs (98 to 103 atoms): 916 to 1,345 s each on 16 vCPUs (AMD EPYC, Intel Xeon).", "HSE06 levels in VASP, 4 runs (98 to 103 atoms): 202 to 348 s each on 16 vCPUs (AMD EPYC, Intel Xeon).", "r²SCAN optical spectrum in VASP, 4 runs (98 to 103 atoms): 494 to 888 s each on 16 vCPUs (AMD EPYC, Intel Xeon).", "r²SCAN+rVV10 elastic constants in VASP, with no result, 2 runs: 962 to 1,221 s each on 16 vCPUs (AMD EPYC)."]}